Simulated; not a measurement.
{"formula": "La2Ir5Cu5", "space_group": "Pmmm", "property": "plasma frequency and Fermi velocity", "method": {"name": "r²SCAN", "program": "The DFT code and BoltzTraP2 26.3.1", "known_error": "In our tests on 28 metals, its plasma frequencies missed the measured ones by 13% in the median and were mostly too high, most of all in the magnets Fe and FeSn, at 1.7 and 2.6 times the measured."}, "notes": ["BoltzTraP2 interpolated the bands from 1188 irreducible k-points. The sums over the Fermi surface are at 300 K, without spin–orbit coupling. The plasma frequency is Drude's, unscreened. All electrons are taken to have one mean free path λ, which isn't calculated. Correlations that make electrons heavier are left out."], "values": {"plasma_frequency_eV": 3.47, "rms_fermi_velocity_1e5_m_per_s": 3.72, "resistivity_times_mean_free_path_1e-16_ohm_m2": 17.1, "lowest_plasma_frequency_eV": 2.41, "highest_plasma_frequency_eV": 4.18, "resistivity_times_mean_free_path_along_best_axis_1e-16_ohm_m2": 13.7, "resistivity_times_mean_free_path_along_worst_axis_1e-16_ohm_m2": 31.9}, "structure": {"cell": {"a": 4.072, "b": 5.355, "c": 9.037}, "sites": [["La", "1a", 0, 0, 0], ["La", "1g", 0, 0.5, 0.5], ["Ir", "1d", 0.5, 0, 0.5], ["Ir", "4v", 0.5, 0.2538, 0.2478], ["Cu", "1f", 0.5, 0.5, 0], ["Cu", "2q", 0, 0, 0.332], ["Cu", "2r", 0, 0.5, 0.1657]], "relaxed_in": "r²SCAN", "starting_structure": "a calculated one from the Alexandria database"}, "ground_state": {"method": "r²SCAN", "program": "dft", "energy_above_hull_meV_per_atom": 19, "magnetic_order": "none"}, "notes_on_the_results": {"notes": ["The plasma frequency is 4.18 eV along b, 3.58 along a and 2.41 along c, with a root mean square of 3.47. On their own k-mesh, these sums have 0.55 states per eV and atom at the Fermi level.", "The resistivity times λ is 13.7 × 10⁻¹⁶ Ω m² along a, 14.0 along b and 31.9 along c, with a harmonic mean of 17.1."]}, "run_times": {"this_property": ["r²SCAN single point with band energies, 8 runs (12 atoms, 210 k-points): from 11 s (bands at 80 k-points) to 31 s (bands at 320 k-points) on 16 vCPUs (AMD EPYC), summing to 3.1 min.", "BoltzTraP2, band interpolation and Boltzmann transport, 4 runs (12 atoms): from 4 s (10 bands, 80 irreducible k-points) to 10 s (11 bands, 1,188 irreducible k-points) on 4 vCPUs (Intel Xeon), summing to 23 s.", "Together these used 51 vCPU-minutes."]}}